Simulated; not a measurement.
{"title": "SiH₃Cl(g) → SiH₃* + Cl*, at two bonded surface atoms (bare Si and bare C) on otherwise H-covered 4H-SiC(11-20)", "sort": "dissociative adsorption", "process": "epitaxy on 4H-SiC from the vapour, or its doping, pretreatment or contamination", "equation": "SiH₃Cl(g) → SiH₃* + Cl*", "surface": "H-covered 4H-SiC(11-20): the unreconstructed a-plane. Each dangling bond bears H, except at the reacting site. The site is two bonded surface atoms (Si and C), which are bare. What it costs to uncover a site isn't counted. In the equation, * marks a group on the surface.", "molecules": ["chlorosilane"], "series": [{"series": "dissociative adsorption, as the reaction changes (crystal: 4H-SiC; face: (11-20); cover of the other sites: H; at two bonded surface atoms (bare Si and bare C))", "what_changes": "the reaction", "here": "SiH₃Cl(g) → SiH₃* + Cl*"}, {"series": "dissociative adsorption, as the face changes (reaction: SiH₃Cl(g) → SiH₃* + Cl*; crystal: 4H-SiC; cover of the other sites: H)", "what_changes": "the face", "here": "(11-20), at two bonded surface atoms (bare Si and bare C)"}], "method": {"slab": "The slab has 5 atomic layers, and was built at the bulk's r²SCAN+rVV10 lattice constants. Its lowest layer is held, as is the underside's ending of H. The top's reconstruction and cover were chosen, and weren't tested against others. For this record DFT relaxed all but the 32 held atoms of the slab's 110 (Si₄₀C₄₀H₃₀), in a periodic cell of 10.65 by 10.07 Å at 90° (1.07 nm²) that is 25 Å high.", "dft": "Plane-wave PAW DFT in our DFT code, with a cutoff of 510 eV (around which the plane waves fade out), a 2×2 mesh of k-points shifted from Γ by 0.5 and 0.5 of a step, Gaussian smearing of 0.02 eV and a dipole correction. Each gas is one molecule in a box, at the same cutoff. Structures were converged on r²SCAN+rVV10's own forces, to 0.03 eV/Å unless a doubt says otherwise, by our optimiser, in which a learned potential only chooses the next point. Each energy is then a single point with a search for lower electronic states, magnetic ones included. The values in HSE06-D3(BJ), rev-vdW-DF2, RPBE and ωB97M-V are such single points on r²SCAN+rVV10's structures, and not those methods' own minima or saddles. RPBE has no dispersion term, so can put a state that dispersion binds, as it does a large adsorbed molecule, far too high.", "search": "Paths were searched with the potential PET-MAD (PET-MAD-S 1.6, learned from r²SCAN without spin), with D3(BJ) added. From 2 choices of reacting atoms it relaxed 95 poses with the bonds half made, tried to climb from 2 of them to saddles, and drove the bonds from 10 other starts, and found 8 paths, repeats included. The choices were of these sorts: SiH₃ goes to the Si atom and Cl to the C atom; SiH₃ goes to the C atom and Cl to the Si atom. One of the lowest paths was then tried in DFT. A lower path, or another reaction altogether, may exist. Any barrier between the gas and the path's start wasn't searched for in DFT.", "zero_point_terms": "They are harmonic, from the vibrations of 16 atoms at and around the reacting bonds, with all the others held. Each is for r²SCAN+rVV10's own states, and needn't suit a method whose value is between others."}, "known_errors": ["This sort of step missed our check against measurements. Against 3 measured activation energies of hydrides' and HCl's sticking on Si(001) and Ge(001), with zero-point terms added and the lowest of our mechanisms for each, r²SCAN+rVV10 was off by 0.33 eV on average (98% of their mean size), and too low in each. On the same structures the error was 0.26 eV (77%) in HSE06-D3(BJ), 0.21 eV (62%) in rev-vdW-DF2, 0.19 eV (57%) in RPBE. An apparent activation energy of sticking is only a rough measure of the saddle's energy from the gas.", "In 94 random steps of this kind, a second search with two to four times the tries found a path more than 0.1 eV lower, or one with no barrier, in 6, where barriers averaged 1.0 eV. Six slower ones hadn't ended, and neither search can find a mechanism that wasn't among its routes.", "On our structures, mostly of non-metals, VASP's single points repeated 133 of r²SCAN+rVV10's barriers to 0.008 eV on average (1% of their mean size), and 159 reaction energies to 0.012 eV (1%). A finer k-mesh moved such values by under 0.01 eV on average (under 1%), and by 0.17 eV at most.", "Energies are electronic ones, extrapolated to no smearing, with no zero-point, thermal or entropy terms and no spin–orbit coupling. They hold for this slab and coverage, and the slab's size wasn't varied for this case."], "reacting_bonds": {"site_and_mechanism": "SiH₃ goes to the C atom and Cl to the Si atom", "bonds_to_form": ["Si111–C8", "Cl112–Si9"], "bonds_to_break": ["Si111–Cl112"]}, "outcome": "No barrier was found along this path. DFT followed it downhill to the reacted state. It starts 0.28 eV below the reactants apart, with the gas's nearest atom 2.5 Å from one of the surface's. That took a rough scan of the bonds' lengths out of a shallow minimum, which rose by no more than 0.01 eV. The gas can also stay whole, as the adsorbed complex, and the barrier from that is unknown.", "values": [{"quantity": "barrier from the path's start to its end", "definition": "No saddle was found, in r²SCAN+rVV10. The other methods didn't test that.", "eV": {"r²SCAN+rVV10": 0.0}}, {"quantity": "adsorption energy", "definition": "The energy of the adsorbed complex less that of the reactants apart. It's negative where the gas binds, before it reacts. Only places near the reacting sites were searched.", "eV": {"r²SCAN+rVV10": -0.59, "HSE06-D3(BJ)": -0.79, "rev-vdW-DF2": -0.55, "RPBE": 0.21, "ωB97M-V": -0.72}, "agreement": "The slab's 4 methods with dispersion agree on the sign, and span 0.24 eV, or 41% of r²SCAN+rVV10's value. RPBE, without dispersion, has the opposite sign to r²SCAN+rVV10.", "zero_point_term_to_add_eV": {"r²SCAN+rVV10": 0.05}}, {"quantity": "reaction energy", "definition": "The energy of the path's end less that of the reactants apart. It's negative where the step releases energy. The product is the minimum in which this path ends, and may not be the lowest.", "eV": {"r²SCAN+rVV10": -2.66, "HSE06-D3(BJ)": -2.98, "rev-vdW-DF2": -2.48, "RPBE": -1.42, "ωB97M-V": -2.86}, "agreement": "The slab's 4 methods with dispersion agree on the sign, and span 0.50 eV, or 19% of r²SCAN+rVV10's value. RPBE, without dispersion, has the same sign as r²SCAN+rVV10.", "zero_point_term_to_add_eV": {"r²SCAN+rVV10": 0.11}}], "states": {"about": "All of these are r²SCAN+rVV10's, unless a key names another method. An atom's number is its place in the cell, and a bonded neighbour is any atom within about 1.3 times the sum of the covalent radii, which at a saddle can be a mere contact. Energies count from the surface before the step, with any arriving gas far away. Stiff vibrations are the harmonic ones above 1300 cm⁻¹, of the atoms around the reacting bonds alone. A slab's gap and edges are those of the whole thin slab at its k-points, surface states and underside included, so they aren't the material's own. Those points omit Γ, so they can overstate even the slab's gap, and serve only to compare states. Where a molecule has no bound empty level, its LUMO is a state of its box. The dipole is the whole cell's, and is positive where its positive end is on top.", "in_order": [{"state": "the surface before the step", "is": "a minimum", "stiff_vibrations_per_cm": [2137, 2199, 3047], "bonded_neighbours_Å": {"C8": "Si9 1.73, Si6 1.82, Si26 1.84", "Si9": "C8 1.73, C11 1.83, C23 1.83"}, "bader_charges_e": {"C8": -2.76, "Si9": 2.71}, "gap_eV": {"r²SCAN+rVV10": 2.04, "HSE06-D3(BJ)": 2.71}, "band_edges_from_the_vacuum_eV": {"r²SCAN+rVV10": {"highest_filled": -5.06, "lowest_empty": -3.02}, "HSE06-D3(BJ)": {"highest_filled": -5.43, "lowest_empty": -2.73}}, "dipole_e_Å": -0.06}, {"state": "the arriving gas", "is": "a molecule of SiH₃Cl", "lengths_Å": {"Si111–Cl112": 2.05}, "stiff_vibrations_per_cm": [2246, 2255, 2256], "bonded_neighbours_Å": {"Si111": "H114 1.48, H113 1.48, H115 1.48, Cl112 2.05", "Cl112": "Si111 2.05"}, "bader_charges_e": {"Si111": 2.84, "Cl112": -0.79}, "homo_lumo_gap_eV": {"r²SCAN+rVV10": 7.31, "HSE06-D3(BJ)": 7.88}}, {"state": "the adsorbed complex", "is": "a minimum off the path, the lowest that was found with the gas whole, which may lie at another site", "energy_eV": -0.59, "lengths_Å": {"Si111–Cl112": 2.14, "Cl112–Si9": 2.53, "Si111–Si9": 3.46}, "stiff_vibrations_per_cm": [2113, 2195, 2222, 2291, 2324, 3055], "bonded_neighbours_Å": {"Si9": "C8 1.75, C11 1.84, C23 1.85, Cl112 2.53", "Si111": "H113 1.47, H115 1.47, H114 1.48, Cl112 2.14", "Cl112": "Si111 2.14, Si9 2.53"}, "bader_charges_e": {"Si9": 2.8, "Si111": 2.8, "Cl112": -0.78, "sum over the atoms from the gas": 0.0}, "gap_eV": {"r²SCAN+rVV10": 2.78, "HSE06-D3(BJ)": 3.4}, "dipole_e_Å": 0.24}, {"state": "the path's start", "is": "no minimum, but the point from which DFT's free relaxation began, as the potential's search placed it", "energy_eV": -0.28, "lengths_Å": {"Si111–C8": 4.13, "Cl112–Si9": 3.99, "Si111–Cl112": 2.06}}, {"state": "the path's end", "is": "a minimum", "energy_eV": -2.66, "lengths_Å": {"Si111–C8": 1.93, "Cl112–Si9": 2.11, "Si111–Cl112": 3.34}, "stiff_vibrations_per_cm": [2173, 2187, 2244, 2265, 2291, 3046], "bonded_neighbours_Å": {"C8": "Si9 1.87, Si6 1.90, Si26 1.92, Si111 1.93", "Si9": "C11 1.86, C8 1.87, C23 1.87, Cl112 2.11", "Si111": "H115 1.47, H113 1.48, H114 1.49, C8 1.93", "Cl112": "Si9 2.11"}, "bader_charges_e": {"C8": -2.85, "Si9": 2.91, "Si111": 2.79, "Cl112": -0.79, "sum over the atoms from the gas": -0.09}, "gap_eV": {"r²SCAN+rVV10": 3.92, "HSE06-D3(BJ)": 4.53}, "dipole_e_Å": -0.2}]}, "structures": {"about": "Positions in Å of the reacting groups and the atoms that hold them, with the vacuum along +z. The slab is periodic in its plane, so two bonded atoms may be printed a cell apart. The minima and saddles are r²SCAN+rVV10's.", "the path's start": "Si6 6.22 2.57 13.34; C8 6.21 4.39 13.33; Si9 4.65 5.11 13.08; C11 4.46 6.91 13.30; C23 3.53 4.39 11.83; Si26 7.11 5.04 11.86; Si111 6.81 4.83 17.40; Cl112 4.84 5.36 17.06; H113 7.68 5.66 16.54; H114 7.08 5.08 18.83; H115 6.97 3.39 17.11", "the path's end": "Si6 6.22 2.53 13.35; C8 6.22 4.42 13.45; Si9 4.47 5.07 13.34; C11 4.45 6.93 13.31; C23 3.57 4.41 11.84; Si26 7.11 5.04 11.86; Si111 6.83 4.81 15.23; Cl112 3.51 4.52 15.13; H113 5.77 5.46 16.02; H114 7.15 3.50 15.87; H115 8.00 5.68 15.41"}, "run_times": ["relaxations with the learned potential PET-MAD and D3(BJ) (110 atoms): 23 s on 8 vCPUs (AMD EPYC).", "search for the step's paths with the learned potential PET-MAD and D3(BJ) (115 atoms): 2,475 s on 16 vCPUs (AMD EPYC).", "r²SCAN+rVV10 relaxation in our DFT code, with the learned potential PET-MAD choosing the steps, 3 runs (110 to 115 atoms): 69 to 126 s each on 16 vCPUs (AMD EPYC 9755, Intel Xeon, Intel Xeon 6975P-C).", "r²SCAN+rVV10 single point in our DFT code, with a search for lower electronic states, 5 runs (110 to 115 atoms): 67 to 103 s each on 16 vCPUs (AMD EPYC, Intel Xeon).", "r²SCAN+rVV10 relaxation of a molecule in our DFT code, with the learned potential PET-MAD choosing the steps (5 atoms): 15 s on 8 vCPUs (AMD EPYC).", "r²SCAN+rVV10 single point of a molecule in our DFT code, with a search for lower electronic states (5 atoms): 17 s on 8 vCPUs (AMD EPYC).", "r²SCAN+rVV10 search for saddles and their ends in our DFT code, with the learned potential PET-MAD choosing the steps (115 atoms): 489 s on 16 vCPUs (AMD EPYC 9755).", "rev-vdW-DF2 single point of a molecule in our DFT code, with a search for lower electronic states (5 atoms): 19 s on 8 vCPUs (AMD EPYC).", "RPBE single point of a molecule in our DFT code, with a search for lower electronic states (5 atoms): 10 s on 8 vCPUs (AMD EPYC).", "HSE06-D3(BJ) single point of a molecule in our DFT code, with a search for lower electronic states (5 atoms): 18 s on 8 vCPUs (AMD EPYC).", "ωB97M-V single point of a molecule in our DFT code, with a search for lower electronic states (5 atoms): 72 s on 8 vCPUs (AMD EPYC).", "rev-vdW-DF2 single point in our DFT code, with a search for lower electronic states (110 atoms): 36 s on 16 vCPUs (AMD EPYC).", "RPBE single point in our DFT code, with a search for lower electronic states (110 atoms): 43 s on 16 vCPUs (AMD EPYC).", "HSE06-D3(BJ) single point in our DFT code, with a search for lower electronic states (110 atoms): 262 s on 16 vCPUs (AMD EPYC).", "ωB97M-V single point in our DFT code, with a search for lower electronic states (110 atoms): 1,570 s on 16 vCPUs (AMD EPYC).", "rev-vdW-DF2 single points on 2 structures in our DFT code, with a search for lower electronic states (115 atoms): 167 s on 16 vCPUs (Intel Xeon).", "RPBE single points on 2 structures in our DFT code, with a search for lower electronic states (115 atoms): 133 s on 16 vCPUs (AMD EPYC).", "HSE06-D3(BJ) single points on 2 structures in our DFT code, with a search for lower electronic states (115 atoms): 1,532 s on 16 vCPUs (Intel Xeon).", "ωB97M-V single points on 2 structures in our DFT code, with a search for lower electronic states (115 atoms): 4,312 s on 16 vCPUs (Intel Xeon).", "r²SCAN+rVV10 force constants by finite differences in our DFT code, 3 runs (110 to 115 atoms): 632 to 875 s each on 16 vCPUs (AMD EPYC, Intel Xeon).", "r²SCAN+rVV10 force constants by finite differences in our DFT code (5 atoms): 81 s on 8 vCPUs (AMD EPYC)."]}